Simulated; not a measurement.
{"formula": "SrSb2Se4", "space_group": "Cmcm", "property": "phonon spectrum", "method": {"name": "harmonic phonons by finite displacements in r²SCAN+rVV10", "program": "Our DFT code for the forces and phonopy 4.13 for the interpolation, with our own scripts for the force constants and sums", "known_error": "In our tests of r²SCAN, 11 of 136 crystals with a measured structure had an imaginary mode, and in 7 crystals whose lowest mode was at 20i to 73i cm⁻¹, VASP's lay within 9 cm⁻¹ of it."}, "notes": ["The force constants are from frozen waves at 6 distinct wavevectors, on a superlattice that is at least 8 Å across.", "The band gap in r²SCAN+rVV10 is too small for Born charges, so the LO–TO splitting is left out near Γ, and the top of each band of modes may be too low. So may the highest frequency, and any gap between the bands may be too wide or not be real.", "The zone's boundary is listed only where a wave doubles the cell.", "The dispersion's lines are in the reciprocal axes of the conventional cell, and run from Γ up to the wave that doubles the primitive cell. A point with * is interpolated, which is least sure for the lowest branches, and can make a real mode imaginary. On a superlattice under 10 Å across, a low mode with * can be off by half or more, as one was in our test of HfVGe. Without the LO–TO splitting, its longitudinal modes may be too low at ζ = 0, and any interpolated point is less sure.", "A negative frequency is an imaginary one.", "Wavevectors q are in the reciprocal axes of the conventional cell. After ≡ comes the shortest equivalent one.", "The values leave out spin–orbit coupling.", "The remaining notes are on the crystal's structure and ground state.", "The ground state's two gaps alone don't show whether spin–orbit coupling has inverted the bands.", "With spin–orbit coupling a gap in r²SCAN+rVV10 is usually too narrow, unless the bands are inverted, so it needn't be nearer the real one than the gap without."], "caution": "Some of these results are doubtful; see the notes after them.", "values": {"has_imaginary_modes": true, "most_imaginary_frequency_cm-1": -56, "most_imaginary_at": "q = (1/2, 1/2, 0)", "highest_frequency_cm-1": 209, "optical_frequencies_at_gamma_cm-1": [-45, -44, -31, 32, 36, 38, 51, 54, 57, 68, 69, 69, 71, 71, 76, 86, 99, 103, 104, 114, 117, 120, 121, 129, 132, 137, 140, 141, 146, 147, 148, 152, 154, 160, 163, 166, 179, 187, 187], "frequencies_at_zone_boundary_cm-1": {"q = (1/2, 1/2, 0)": [-56, -44, -20, 32, 40, 50, 55, 57, 61, 64, 67, 69, 69, 73, 76, 80, 83, 87, 99, 101, 101, 105, 107, 117, 121, 124, 124, 128, 137, 140, 140, 141, 143, 148, 150, 154, 157, 161, 165, 165, 170, 173], "q = (1, 0, 0) ≡ (0, 1, 0)": [-51, -40, -30, -25, 32, 34, 36, 43, 50, 54, 54, 55, 60, 60, 68, 72, 73, 73, 82, 89, 99, 107, 112, 113, 115, 120, 123, 132, 140, 142, 143, 145, 147, 147, 148, 149, 170, 177, 178, 189, 191, 193], "q = (1/2, 1/2, 1/2)": [-50, -50, 35, 35, 36, 36, 57, 57, 64, 64, 71, 71, 72, 72, 85, 85, 86, 86, 99, 99, 102, 102, 115, 115, 123, 123, 127, 127, 137, 137, 142, 142, 146, 146, 150, 150, 158, 158, 163, 163, 174, 174], "q = (1, 0, 1/2) ≡ (0, 1, 1/2)": [-46, -46, -21, -21, 28, 28, 39, 39, 54, 54, 55, 55, 60, 60, 71, 71, 77, 77, 96, 96, 99, 99, 114, 114, 114, 114, 132, 132, 135, 135, 146, 146, 146, 146, 161, 161, 165, 165, 180, 180, 196, 196], "q = (0, 0, 1/2)": [-44, -44, -17, -17, 23, 23, 35, 35, 46, 46, 62, 62, 62, 62, 71, 71, 83, 83, 95, 95, 112, 112, 118, 118, 118, 118, 134, 134, 136, 136, 144, 144, 153, 153, 156, 156, 167, 167, 176, 176, 199, 199]}, "dispersion_cm-1": {"(ζ, 0, 0)": {"ζ = 0": [-45, -44, -31, 0, 0, 0, 32, 36, 38, 51, 54, 57, 68, 69, 69, 71, 71, 76, 86, 99, 103, 104, 114, 117, 121, 121, 129, 132, 137, 140, 141, 146, 147, 148, 152, 154, 160, 163, 166, 179, 187, 187], "ζ = 1/2*": [-45, -34, -21, 32, 35, 40, 46, 58, 58, 62, 67, 69, 74, 76, 77, 78, 86, 87, 89, 89, 95, 113, 119, 121, 122, 122, 127, 132, 135, 136, 138, 140, 144, 145, 150, 152, 159, 160, 166, 169, 171, 173], "ζ = 1": [-51, -40, -30, -25, 32, 34, 36, 43, 50, 54, 54, 55, 60, 60, 68, 72, 73, 73, 82, 89, 99, 107, 112, 113, 115, 120, 123, 132, 140, 142, 143, 145, 147, 147, 148, 149, 170, 177, 178, 189, 191, 193]}, "(0, ζ, 0)": {"ζ = 0": [-45, -44, -31, 0, 0, 0, 32, 36, 38, 51, 54, 57, 68, 69, 69, 71, 71, 76, 86, 99, 103, 104, 114, 117, 121, 121, 129, 132, 137, 140, 141, 146, 147, 148, 152, 154, 160, 163, 166, 179, 187, 187], "ζ = 1/2*": [-45, -40, -17, 23, 32, 34, 36, 41, 49, 52, 53, 55, 58, 61, 66, 67, 74, 77, 86, 92, 100, 108, 108, 115, 116, 121, 126, 132, 140, 140, 141, 141, 148, 149, 152, 154, 156, 167, 178, 184, 186, 195], "ζ = 1": [-51, -40, -30, -25, 32, 34, 36, 43, 50, 54, 54, 55, 60, 60, 68, 72, 73, 73, 82, 89, 99, 107, 112, 113, 115, 120, 123, 132, 140, 142, 143, 145, 147, 147, 148, 149, 170, 177, 178, 189, 191, 193]}, "(0, 0, ζ)": {"ζ = 0": [-45, -44, -31, 0, 0, 0, 32, 36, 38, 51, 54, 57, 68, 69, 69, 71, 71, 76, 86, 99, 103, 104, 114, 117, 121, 121, 129, 132, 137, 140, 141, 146, 147, 148, 152, 154, 160, 163, 166, 179, 187, 187], "ζ = 1/4*": [-45, -44, -28, -3, 12, 20, 31, 33, 48, 56, 56, 57, 66, 66, 70, 71, 75, 81, 96, 98, 103, 111, 114, 117, 120, 125, 126, 133, 138, 141, 143, 146, 150, 152, 154, 157, 159, 165, 170, 174, 178, 207], "ζ = 1/2": [-44, -44, -17, -17, 23, 23, 35, 35, 46, 46, 62, 62, 62, 62, 71, 71, 83, 83, 95, 95, 112, 112, 118, 118, 118, 118, 134, 134, 136, 136, 144, 144, 153, 153, 156, 156, 167, 167, 176, 176, 199, 199]}}, "density_of_states": {"bin_width_cm-1": 20, "percent_of_modes": [1, 6, 10, 13, 12, 12, 14, 15, 9, 2, 0], "percent_imaginary": 5.4}, "mean_frequency_cm-1": null, "zero_point_energy_meV_per_atom": null, "vibrational_entropy_J_per_K_mol_atoms": null, "isochoric_heat_capacity_J_per_K_mol_atoms": null}, "structure": {"cell": {"a": 4.119, "b": 13.467, "c": 14.03}, "sites": [["Sr", "4c", 0, 0.1109, 0.25], ["Sb", "8f", 0, 0.3661, 0.0694], ["Se", "4a", 0, 0, 0], ["Se", "4c", 0, 0.4466, 0.25], ["Se", "8f", 0, 0.2711, 0.6164]], "relaxed_in": "r²SCAN+rVV10", "starting_structure": "a calculated one from the Alexandria database"}, "ground_state": {"method": "r²SCAN+rVV10", "program": "our DFT code", "energy_above_hull_meV_per_atom": 62, "magnetic_order": "none"}, "notes_on_the_results": {"notes": ["With so small a gap the electrons are smeared by 0.15 eV, as a metal's are, which can put some of them across it.", "There are imaginary modes at 6 of the 6 wavevectors that were calculated. The lowest calculated mode is 56i cm⁻¹ at q = (1/2, 1/2, 0). It has 53% of its kinetic energy on Se and 39% on Sb. Se moves furthest. So the crystal would distort at 0 K, unless zero-point motion prevents it. Heat can make such a structure stable, which harmonic phonons can't show.", "The sums over the modes don't count as values, since they need every mode to be real. With every imaginary mode, which is 5.4% of all, taken as a real one of the same size, the sums over the zone give a mean frequency of 103 cm⁻¹, a zero-point energy of 19.1 meV per atom, and at 298 K an entropy of 46.4 and a heat capacity of 24.3 J/(K·mol of atoms).", "The remaining notes are on the crystal's structure and ground state.", "In r²SCAN+rVV10, a gap as narrow as this crystal's is often half the real one, or less."]}, "run_times": {"this_property": ["Our DFT code, r²SCAN+rVV10 single point (14 atoms, 96 k-points): 41 s on 4 vCPUs (Intel Xeon).", "Our DFT code, r²SCAN+rVV10 single point, 62 runs: from 17 s (14 atoms, 96 k-points) to 1.9 min (28 atoms, 48 k-points) on 16 vCPUs, summing to 60 min.", "phonopy, phonon spectrum and thermal properties from given force constants (14 atoms): 2 s on 4 vCPUs (AMD EPYC).", "phonopy, phonon density of states from given force constants (14 atoms): 1 s on 4 vCPUs (AMD EPYC).", "phonopy, phonon dispersion from given force constants (14 atoms): 1 s on 4 vCPUs (AMD EPYC).", "Together these used 16 vCPU-hours."]}}